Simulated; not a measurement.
{"formula": "C12H20MnN6O8S2", "space_group": "C2/m", "property": "band gap", "method": {"name": "HSE06, without phonons or spin–orbit coupling", "program": "dft", "known_error": "In our tests on eight chalcogenides of divalent manganese, HSE06 missed the measured gap by 0.3 eV on average, and was about 1 eV too narrow in the one oxide."}, "notes": ["The least direct gap is taken within one spin.", "Excitations within a partly filled d shell can absorb light far below this gap.", "Coordinates of k are in the reciprocal axes of the conventional cell.", "The remaining notes are on the crystal's structure and ground state.", "r²SCAN+rVV10 can choose the wrong magnetic order, or give one to a crystal that really has none."], "caution": "The crystal's structure or ground state is in some doubt; see the notes after the results.", "structure": {"cell": {"a": 16.832, "b": 6.565, "c": 10.025, "beta": 113.36}, "sites": [["Mn", "2a", 0, 0, 0], ["C", "4i", 0.1021, 0, 0.4626], ["C", "4i", 0.1841, 0, 0.5924], ["C", "4i", 0.2105, 0, 0.188], ["C", "4i", 0.2519, 0, 0.8477], ["C", "4i", 0.2648, 0, 0.5882], ["C", "4i", 0.3317, 0, 0.842], ["O", "4i", 0.1037, 0, 0.7309], ["O", "4i", 0.4129, 0, 0.702], ["O", "8j", 0.0333, 0.2398, 0.8776], ["N", "4i", 0.1343, 0, 0.1448], ["N", "4i", 0.1788, 0, 0.7249], ["N", "4i", 0.3379, 0, 0.7115], ["H", "4i", 0.1142, 0, 0.3637], ["H", "4i", 0.244, 0, 0.9495], ["H", "4i", 0.275, 0, 0.4879], ["H", "4i", 0.3909, 0, 0.9388], ["H", "8j", 0.0129, 0.3249, 0.1911], ["H", "8j", 0.0664, 0.185, 0.8247], ["H", "8j", 0.0637, 0.1335, 0.4642], ["S", "4i", 0.3152, 0, 0.2479]], "relaxed_in": "r²SCAN+rVV10", "starting_structure": "a measured one from the Crystallography Open Database"}, "values": {"band_gap_eV": 2.59, "gap_type": "indirect", "valence_top_at": "zone-boundary point k = (0, 0, 0.5)", "conduction_bottom_at": "zone-boundary point k = (1, 0, 0)", "least_direct_gap_eV": 2.66, "least_direct_gap_at": "Γ"}, "ground_state": {"method": "r²SCAN+rVV10", "program": "dft", "energy_above_hull_meV_per_atom": 324, "band_gap_eV": 1.06, "magnetic_order": "ferromagnetic", "kind_of_order_is_decided_in_this_method": false}, "notes_on_the_results": {"notes": ["Both edges belong to the majority spin.", "The remaining notes are on the crystal's structure and ground state.", "Its volume ends 7% smaller than in the measured structure from which it began. The calculation leaves out thermal and zero-point expansion.", "The magnetic order is undecided, since the lowest states are too close to rank with confidence."]}, "run_times": {"this_property": ["HSE06 single point with band energies (49 atoms, 16 k-points, bands at 4 k-points, spin-polarised): 58 s on 16 vCPUs (AMD EPYC)."]}}